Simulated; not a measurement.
{"formula": "Cs2Rb3F6", "space_group": "C2/m", "property": "magnetic ground state among collinear orders", "method": {"name": "r²SCAN", "program": "dft", "known_error": "On oxides and halides that come out as metals without a U in our tests, it told rightly whether a magnet has a net moment or is an antiferromagnet in 25 of 44, and gave moments to 32 of 38 that have no magnetic order. Its competing phases and elements may have used any of our builds. Put on one zero, their energies agreed within 0.13 meV per atom in nine of ten, but about one magnetic run in fifty ended in another state."}, "notes": ["The moments are spins alone, and a site's is that within a sphere whose radius is about 0.4 of its atom's shortest bond.", "A label such as F1 counts that element's sites, in the structure's order.", "r²SCAN can give a metal moments that are too large, or that the real one lacks, and can choose the wrong order."], "caution": "Some of these results are doubtful; see the notes after them.", "structure": {"cell": {"a": 7.185, "b": 12.052, "c": 7.15, "beta": 110.07}, "sites": [["Cs", "4g", 0, 0.1738, 0], ["Rb", "2c", 0, 0, 0.5], ["Rb", "4h", 0, 0.3468, 0.5], ["F", "4i", 0.2287, 0, 0.2624], ["F", "8j", 0.2297, 0.1767, 0.7151]], "relaxed_in": "r²SCAN", "starting_structure": "a calculated one from the Alexandria database"}, "values": {"magnetic_order": "ferromagnetic", "kind_of_order_is_decided_in_this_method": false, "net_moment_μB_per_formula_unit": 1.0, "magnetisation_T": 0.04, "site_moments_μB": {"F1": 0.14, "F2": 0.17}, "spin_polarisation_at_fermi_level_percent": -100, "whole_band_gap_of_the_insulating_spin_eV": 6.84, "list_of_orders": [{"order": "parallel spins", "energy_meV_per_magnetic_atom": 0}, {"order": "spins opposed in half of the F2–F2 pairs at 3.65 Å, all of the F1–F2 pairs at 3.87 Å and none at 3.91 Å", "energy_meV_per_magnetic_atom": 1.8}, {"order": "spins opposed in 7/8 of the F2–F2 pairs at 3.65 Å, half of the F1–F2 pairs at 3.87 Å and none at 3.91 Å", "energy_meV_per_magnetic_atom": 2.4}, {"order": "spins opposed in all of the F2–F2 pairs at 3.65 Å", "energy_meV_per_magnetic_atom": 3.0}]}, "ground_state": {"method": "r²SCAN", "program": "dft", "energy_above_hull_meV_per_atom": 79}, "notes_on_the_results": {"notes": ["By their coarse meshes of k-points, the list's energies can be several meV off.", "The polarisation is averaged over about 0.1 eV, and is negative since it favours the minority spin.", "The magnetic order is undecided, since the lowest states are too close to rank with confidence. One of them has opposed spins and no net moment, and the values are for another.", "This is the lowest state found from 20 collinear starts. The list's distances and energies, per F, are from rougher runs with fewer k-points, on the structure relaxed from parallel spins. With the full k-points, and relaxed only where that promised a gain, the best other state lies 1.8 meV per F higher. The list leaves out further states, from +2.5 up.", "It is a half-metal, with its gap in the majority spin. The crystal's carriers and moments are those of holes in its anions' p bands. A functional without exact exchange spreads such holes too far, and so can a hybrid on the same symmetric structure. A real crystal would probably trap them, on single anions or in bonds between two, and not be a magnetic metal."]}}